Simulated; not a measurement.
{"formula": "RbCrPuO6", "space_group": "P2_1", "property": "refractive index and optical absorption", "method": {"name": "r²SCAN by independent particles, moved to HSE06's gap, without excitons, local fields, phonons or spin–orbit coupling", "program": "dft", "known_error": "We have no test on magnets, and in our tests on 54 other crystals with direct gaps over 1.2 eV, it missed the refractive index measured below the gap by 3% on average."}, "notes": ["Spin–orbit coupling, which is left out, splits a partly filled f shell, and may change the gap and this spectrum markedly.", "The onsets share the error of HSE06's gap. We have no test on such magnets, and in our tests on four magnetic dioxides of actinides HSE06 missed the measured gap by 0.3 eV on average.", "The remaining notes are on the crystal's structure and ground state.", "A partly filled 5f shell has several states in r²SCAN, and a calculation can end in one that is up to 0.1 eV per atom above the lowest, with another gap and another ranking of the magnetic orders. An order of the 5f electrons can distort a crystal far more here than it really does: in our tests it strained a cubic one by 3.5%.", "r²SCAN puts the filled 5f levels of plutonium too high and the empty ones too low, so the real gap may be much wider than r²SCAN's, as it was by 1.5 to 2 eV in our tests of three dioxides.", "With spin–orbit coupling a gap in r²SCAN is usually too narrow, so it needn't be nearer the real one than the gap without.", "r²SCAN can choose the wrong magnetic order, or give one to a crystal that really has none."], "caution": "Some of these results are doubtful; see the notes after them.", "values": {"refractive_index_at_long_wavelengths": 1.83, "electronic_permittivity": 3.37, "refractive_index_at_589_nm": 1.89, "refractive_index_at_589_nm_by_polarisation": {"at 33° from a": 1.75, "along b": 1.93, "at 42° from c": 1.98}, "birefringence_at_long_wavelengths": 0.216, "birefringence_at_589_nm": 0.228, "abbe_number": 17, "onset_of_direct_absorption_at_1_per_μm_eV": 3.1, "onset_above_band_gap_eV": 0.04, "onset_of_direct_absorption_at_10_per_μm_eV": 3.39, "direct_absorption_at_589_nm_per_μm": 0, "efficiency_of_an_ideal_solar_cell_0.5_μm_thick_by_direct_absorption_percent": 3.5}, "structure": {"cell": {"a": 6.463, "b": 11.687, "c": 9.001, "beta": 98.43}, "sites": [["Rb", "2a", 0.0188, 0, 0.3569], ["Rb", "2a", 0.0361, 0.557, 0.1546], ["Cr", "2a", 0.4654, 0.1049, 0.6275], ["Cr", "2a", 0.4863, 0.556, 0.8496], ["Pu", "2a", 0.4194, 0.3041, 0.9398], ["Pu", "2a", 0.4729, 0.8293, 0.6535], ["O", "2a", 0.1798, 0.291, 0.8124], ["O", "2a", 0.2538, 0.8197, 0.5096], ["O", "2a", 0.2904, 0.0188, 0.6822], ["O", "2a", 0.3024, 0.3377, 0.1983], ["O", "2a", 0.3156, 0.5045, 0.9511], ["O", "2a", 0.3257, 0.1252, 0.044], ["O", "2a", 0.3435, 0.8203, 0.9253], ["O", "2a", 0.3586, 0.1878, 0.4888], ["O", "2a", 0.3656, 0.5141, 0.4264], ["O", "2a", 0.3675, 0.6396, 0.7188], ["O", "2a", 0.4205, 0.9418, 0.2219], ["O", "2a", 0.4225, 0.6809, 0.229]], "relaxed_in": "r²SCAN", "starting_structure": "a calculated one from the Alexandria database"}, "ground_state": {"method": "r²SCAN", "program": "dft", "energy_above_hull_meV_per_atom": 21, "magnetic_order": "ferrimagnetic", "kind_of_order_is_decided_in_this_method": false}, "notes_on_the_results": {"notes": ["Every transition is moved up by 1.83 eV, which makes the least direct gap 3.06 eV, as in HSE06. That is also its band gap.", "The transition across r²SCAN's least direct gap, at Γ, is weak: its Kane energy 2|p|²/m is 0.01 eV, as a mean over polarisations. That is summed over the 3 transitions within about 0.03 eV of the lowest. The first transition at that point whose mean Kane energy is 1 eV or more lies 2.38 eV higher.", "Some polarisation reaches 1 per μm at 3.07 eV, and at 3.43 eV all of them do, a spread of 0.36 eV. The first polarisation lies along b and the last nearly perpendicular to the bc plane, 90° apart.", "Up to 10 eV, the mean ε₂, smoothed by 0.1 eV, has peaks of 1.0 at 3.4 eV, 4.3 at 5.5 eV and 3.8 at 8.7 eV.", "Sunlight (AM1.5G) offers 1.6 mA/cm² above the band gap of 3.06 eV, of which a film 500 nm thick on a mirror, with no reflection at its front, absorbs 1.4. With only the radiative loss of a perfect absorber with that gap, a film's efficiency would be 3.5%. That is as uncertain as the absorption near the edge.", "The shift exceeds the gap that it corrects, so the strength of the absorption near the edge is uncertain. Where that absorption is strong, the index is uncertain too, even at long wavelengths. In a magnet one shift for all transitions is crude, and those within an ion's own shell, which colour many such crystals, are missing. With Pu, spin–orbit coupling could lower the edge by anything from almost nothing to about 1.2 eV, and no value from this spectrum is corrected for that. If p, d or f levels of Pu form a band edge, spin–orbit coupling mixes them, which can brighten a weak or forbidden transition, though not one that parity forbids, and can shrink the spread between polarisations. r²SCAN misplaces the f levels of Pu, so the transitions from or to them are unreliable.", "The remaining notes are on the crystal's structure and ground state.", "The crystal's relaxation began in space group C2 with 9 atoms in the primitive cell, and didn't keep that symmetry.", "The ground state's moments on plutonium are the spins alone, without the orbital moments that spin–orbit coupling brings. The real moments on plutonium, and their order, may be quite different, or they may vanish.", "Its opposed Pu moments are equal, as in an antiferromagnet, and it counts as ferrimagnetic only because no symmetry relates their sites.", "Against the structure on which the magnetic orders were first compared, the lowest one's relaxation strains the crystal by up to 22.5% and shifts atoms by up to 1.42 Å.", "The ground state's band edges weren't searched for again with spin–orbit coupling, so its gap with that may be too wide."]}, "run_times": {"this_property": ["HSE06 single point with band energies, 2 runs (36 atoms, 12 k-points, bands at 7 k-points, spin-polarised): 18 to 32 min each on 32 vCPUs.", "PBEsol+U single point, 2 runs (36 atoms, 4 k-points, spin-polarised): 94 s to 2.4 min each on 4 vCPUs (Intel Xeon).", "PBEsol+U search for the lowest filling of the orbitals (36 atoms, 4 k-points, spin-polarised, light settings): 12 min on 4 vCPUs (Intel Xeon).", "r²SCAN single point with independent-particle optics, 2 runs (36 atoms, 96 k-points, spin-polarised): 12 min (1 k-point for the optics, 117 empty bands) and 88 min (199 empty bands, k·p interpolation between the k-points) on 16 vCPUs (Intel Xeon).", "Together these used 54 vCPU-hours."]}}